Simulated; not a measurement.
{"formula": "Ag2GaSnSe4", "space_group": "I-4", "property": "magnetic moments under pressure", "method": {"name": "r²SCAN+rVV10, from cells of slightly less and more volume with the shape and atoms relaxed, at 0 K", "program": "dft", "known_error": "In our tests of r²SCAN on three strongly magnetic metals, the net moment's fall with pressure was within 12% of the measured one in two of them, but three times too small in YFe₂, and in 29 crystals whose d ln m/d ln V was 1 or more, another meta-GGA found no magnetic order in half, and typically differed by a factor of two in the rest."}, "notes": ["The values leave out spin–orbit coupling."], "caution": "Some of these results are doubtful; see the notes after them.", "values": {"log_moment_slope_with_log_volume": 2.12, "hydrostatic_bulk_modulus_GPa": 53.5}, "structure": {"cell": {"a": 6.05, "c": 11.8}, "sites": [["Ag", "2a", 0, 0, 0], ["Ag", "2c", 0, 0.5, 0.25], ["Ga", "2b", 0, 0, 0.5], ["Sn", "2d", 0, 0.5, 0.75], ["Se", "8g", 0.2267, 0.2408, 0.3844]], "relaxed_in": "r²SCAN+rVV10", "starting_structure": "a calculated one from the Alexandria database"}, "ground_state": {"method": "r²SCAN+rVV10", "program": "dft", "energy_above_hull_meV_per_atom": 103, "magnetic_order": "ferromagnetic", "kind_of_order_is_decided_in_this_method": false}, "notes_on_the_results": {"notes": ["With 2% less and more volume (steps of 0.02 in ln V), and the shape and atoms relaxed, in the same magnetic order, the pressure changes by +1.12 and −1.02 GPa, which is a bulk modulus of 53.5 GPa. Each 1% of volume changes a by 0.34% and c by 0.33%.", "The integral of the spin density's size, which is 0.06 μB per atom, changes by −3.88% when squeezed and by +4.61% when stretched, so d ln m/d ln V is 2.12. The net moment changes by −0.016 and +0.019 μB per formula unit.", "Its elastic constants didn't settle whether the structure is mechanically stable, and these results are for it with its symmetry kept.", "The remaining notes are on the crystal's structure and ground state.", "The magnetic order is undecided, since no order with opposed spins was tried. DFT often gives a metal weak moments that the real one lacks, so this one's may not be real."]}, "run_times": {"this_property": ["r²SCAN+rVV10 relaxation in a fixed cell, 5 runs (8 atoms, 432 k-points, spin-polarised): from 20 s (1 step) to 57 s (3 steps) on 16 vCPUs (Intel Xeon), summing to 3.2 min."]}}